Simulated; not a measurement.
{"material": "amorphous Hf₀.₆La₀.₄O₁.₈ on GaN", "family": "amorphous insulators on GaN and silicon carbide", "design": {"channel": "GaN", "host": "Hf", "guest": "La", "share": 0.4, "nitrogen": 0}, "what": "one periodic stack of amorphous Hf₀.₆La₀.₄O₁.₈ and GaN(0001), with two interfaces", "formula": "Ga120Hf21La14H18N120O72", "method": "Quenched from the melt with the learned potential PET-MAD, and partly relaxed in r²SCAN with the channel's inner planes held. The barriers use this stack's line-up, HSE06 edges for the channel, and dielectric-dependent PBE0 edges for the vibrating glass. The channel is two mirrored halves, whose backs are capped with hydrogen and face each other across a gap.", "check_against_measurements": {"summary": "Barriers for holes were compared with 18 photoemission values from three groups, mostly of simple oxides on GaN. A change of insulator within one group's values was 0.63 eV off, against 1.03 eV for predicting no change, but among the metal oxides alone it was hardly better than predicting no change. Barriers for electrons failed the same check (1.6 eV off, no better than no change), and oxynitrides, the interface's own dipole and the other properties are unchecked.", "properties": {"barrier for holes": {"bar": "missed, with an error in a change of 0.63 eV, where 0.5 was allowed and predicting no change gives 1.03", "least_change_taken_as_resolved": "0.65 eV"}}, "failed": {"barrier for electrons": "an error in a change of 1.63 eV, against a bar of 0.50 and 1.60 for predicting no change"}}, "known_limit": "Against 12 measured cases on GaN and SiC, ten of this method's conduction edges were within about 0.8 eV, as often high as low. MgO's was about 3 eV too low, and that of an oxide of Al and Ti 1.5 eV too high. So a change in the barrier for electrons between insulators was no better than predicting none.", "caveats": ["By our own rule, a cell is partly crystallised if its cations' strongest Bragg peak is over half a perfect crystal's. Glassy ones have 0.15 to 0.4 of it, and some lie between.", "The hybrid's gaps of these glasses can miss those of real films by about 2 eV either way. Silica's is 9.9 eV against a measured 8.9 (Afanas'ev and Stesmans, 2000), and MgO's barriers on GaN are 2.3 eV for holes and 0.1 for electrons, against a measured 1.2 and 2.8 (Supardan and colleagues, 2019)."], "against_photoemission": "This very pair wasn't compared. In the check's HfO₂ on GaN, the barrier for holes is 0.31 eV above the median of 2 series of measurements (whose values span 1.3 eV). This design may miss by another amount.", "quench_ps": 13.8, "partly_crystallised": false, "strongest_bragg_peak_of_the_cations": 0.271, "barriers_ev": {"electrons": 1.917, "holes": 0.761}, "r2scan_gap_at_one_k_point_ev": 2.38, "largest_force_left_ev_angstrom": 0.089, "structure_from_learned_potential": {"lattice_angstrom": [[9.567, 5.524, 0.0], [-9.567, 5.524, 0.0], [0.0, 0.0, 45.542]], "sites_fractional": [["Ga", 0.0039, 0.5068, 0.6165], ["Ga", 0.1704, 0.8392, 0.6165], ["Ga", 0.0023, 0.0067, 0.6187], ["Ga", 0.1686, 0.3447, 0.6154], ["Ga", 0.3367, 0.6731, 0.6162], ["Ga", 0.3316, 0.1691, 0.6149], ["Ga", 0.4991, 0.5002, 0.6149], ["Ga", 0.6639, 0.8351, 0.6151], ["Ga", 0.5026, 0.0028, 0.6154], ["Ga", 0.6661, 0.3351, 0.6071], ["Ga", 0.8318, 0.6716, 0.6182], ["Ga", 0.8379, 0.1718, 0.6183], ["N", 0.1679, 0.6722, 0.6019], ["N", 0.3364, 0.005, 0.6014], ["N", 0.1667, 0.1735, 0.6024], ["N", 0.3369, 0.5058, 0.6014], ["N", 0.5006, 0.8377, 0.601], ["N", 0.4991, 0.3343, 0.6004], ["N", 0.6668, 0.6681, 0.602], ["N", 0.8338, 0.0035, 0.6032], ["N", 0.6718, 0.1702, 0.602], ["N", 0.8338, 0.5056, 0.603], ["N", 0.9994, 0.8371, 0.6039], ["N", 0.9978, 0.3379, 0.6018], ["Ga", 0.1674, 0.6679, 0.5592], ["Ga", 0.3336, 0.0001, 0.5589], ["Ga", 0.1657, 0.167, 0.5594], ["Ga", 0.3334, 0.5008, 0.5588], ["Ga", 0.4997, 0.8332, 0.5587], ["Ga", 0.4976, 0.3332, 0.5574], ["Ga", 0.6672, 0.6671, 0.5591], ["Ga", 0.8341, 0.0007, 0.5598], ["Ga", 0.6677, 0.1645, 0.5582], ["Ga", 0.8362, 0.5034, 0.5585], ["Ga", 0.0002, 0.8345, 0.5601], ["Ga", 0.9992, 0.3335, 0.5592], ["N", 0.0, 0.5, 0.545], ["N", 0.1667, 0.8333, 0.545], ["N", 0.0, 0.0, 0.545], ["N", 0.1667, 0.3333, 0.545], ["N", 0.3333, 0.6667, 0.545], ["N", 0.3333, 0.1667, 0.545], ["N", 0.5, 0.5, 0.545], ["N", 0.6667, 0.8333, 0.545], ["N", 0.5, 0.0, 0.545], ["N", 0.6667, 0.3333, 0.545], ["N", 0.8333, 0.6667, 0.545], ["N", 0.8333, 0.1667, 0.545], ["Ga", 0.0, 0.5, 0.502], ["Ga", 0.1667, 0.8333, 0.502], ["Ga", 0.0, 0.0, 0.502], ["Ga", 0.1667, 0.3333, 0.502], ["Ga", 0.3333, 0.6667, 0.502], ["Ga", 0.3333, 0.1667, 0.502], ["Ga", 0.5, 0.5, 0.502], ["Ga", 0.6667, 0.8333, 0.502], ["Ga", 0.5, 0.0, 0.502], ["Ga", 0.6667, 0.3333, 0.502], ["Ga", 0.8333, 0.6667, 0.502], ["Ga", 0.8333, 0.1667, 0.502], ["N", 0.1667, 0.6667, 0.488], ["N", 0.3333, 1.0, 0.488], ["N", 0.1667, 0.1667, 0.488], ["N", 0.3333, 0.5, 0.488], ["N", 0.5, 0.8333, 0.488], ["N", 0.5, 0.3333, 0.488], ["N", 0.6667, 0.6667, 0.488], ["N", 0.8333, 1.0, 0.488], ["N", 0.6667, 0.1667, 0.488], ["N", 0.8333, 0.5, 0.488], ["N", 0.0, 0.8333, 0.488], ["N", 1.0, 0.3333, 0.488], ["Ga", 0.1667, 0.6667, 0.445], ["Ga", 0.3333, 1.0, 0.445], ["Ga", 0.1667, 0.1667, 0.445], ["Ga", 0.3333, 0.5, 0.445], ["Ga", 0.5, 0.8333, 0.445], ["Ga", 0.5, 0.3333, 0.445], ["Ga", 0.6667, 0.6667, 0.445], ["Ga", 0.8333, 1.0, 0.445], ["Ga", 0.6667, 0.1667, 0.445], ["Ga", 0.8333, 0.5, 0.445], ["Ga", 0.0, 0.8333, 0.445], ["Ga", 1.0, 0.3333, 0.445], ["N", 0.0, 0.5, 0.4309], ["N", 0.1667, 0.8333, 0.4309], ["N", 0.0, 0.0, 0.4309], ["N", 0.1667, 0.3333, 0.4309], ["N", 0.3333, 0.6667, 0.4309], ["N", 0.3333, 0.1667, 0.4309], ["N", 0.5, 0.5, 0.4309], ["N", 0.6667, 0.8333, 0.4309], ["N", 0.5, 0.0, 0.4309], ["N", 0.6667, 0.3333, 0.4309], ["N", 0.8333, 0.6667, 0.4309], ["N", 0.8333, 0.1667, 0.4309], ["Ga", 0.0, 0.5, 0.388], ["Ga", 0.1667, 0.8333, 0.388], ["Ga", 0.0, 0.0, 0.388], ["Ga", 0.1667, 0.3333, 0.388], ["Ga", 0.3333, 0.6667, 0.388], ["Ga", 0.3333, 0.1667, 0.388], ["Ga", 0.5, 0.5, 0.388], ["Ga", 0.6667, 0.8333, 0.388], ["Ga", 0.5, 0.0, 0.388], ["Ga", 0.6667, 0.3333, 0.388], ["Ga", 0.8333, 0.6667, 0.388], ["Ga", 0.8333, 0.1667, 0.388], ["N", 0.1667, 0.6667, 0.3739], ["N", 0.3333, 1.0, 0.3739], ["N", 0.1667, 0.1667, 0.3739], ["N", 0.3333, 0.5, 0.3739], ["N", 0.5, 0.8333, 0.3739], ["N", 0.5, 0.3333, 0.3739], ["N", 0.6667, 0.6667, 0.3739], ["N", 0.8333, 1.0, 0.3739], ["N", 0.6667, 0.1667, 0.3739], ["N", 0.8333, 0.5, 0.3739], ["N", 0.0, 0.8333, 0.3739], ["N", 1.0, 0.3333, 0.3739], ["H", 0.3333, 1.0, 0.3515], ["H", 0.1667, 0.1667, 0.3515], ["H", 0.3333, 0.5, 0.3515], ["H", 0.5, 0.8333, 0.3515], ["H", 0.6667, 0.6667, 0.3515], ["H", 0.6667, 0.1667, 0.3515], ["H", 0.8333, 0.5, 0.3515], ["H", 0.0, 0.8333, 0.3515], ["H", 1.0, 0.3333, 0.3515], ["Ga", 0.9976, 0.4959, 0.9976], ["Ga", 0.1677, 0.8338, 0.0017], ["Ga", 0.9968, 0.9947, 0.0021], ["Ga", 0.164, 0.3299, 0.002], ["Ga", 0.3348, 0.66, 0.9995], ["Ga", 0.3317, 0.1646, 0.0024], ["Ga", 0.5021, 0.499, 0.0002], ["Ga", 0.6683, 0.8276, 0.9994], ["Ga", 0.498, 0.9954, 0.0015], ["Ga", 0.6654, 0.3314, 0.9996], ["Ga", 0.8323, 0.6616, 0.9996], ["Ga", 0.8294, 0.1638, 0.0001], ["N", 0.1666, 0.6634, 0.0126], ["N", 0.3342, 0.9987, 0.0155], ["N", 0.1639, 0.1629, 0.0148], ["N", 0.332, 0.4948, 0.0149], ["N", 0.5007, 0.829, 0.0132], ["N", 0.5001, 0.3312, 0.0142], ["N", 0.6676, 0.6638, 0.0146], ["N", 0.8311, 0.9979, 0.0141], ["N", 0.6645, 0.1645, 0.014], ["N", 0.8325, 0.4954, 0.0133], ["N", 0.9985, 0.8293, 0.0147], ["N", 0.997, 0.3312, 0.0138], ["Ga", 0.1666, 0.6655, 0.0563], ["Ga", 0.3337, 0.9998, 0.0579], ["Ga", 0.1665, 0.1664, 0.0577], ["Ga", 0.3337, 0.4997, 0.0573], ["Ga", 0.5003, 0.8324, 0.0567], ["Ga", 0.5007, 0.3337, 0.0571], ["Ga", 0.6669, 0.6665, 0.057], ["Ga", 0.8325, 0.9997, 0.0571], ["Ga", 0.6666, 0.1669, 0.057], ["Ga", 0.8335, 0.4994, 0.0565], ["Ga", 0.9995, 0.8324, 0.0574], ["Ga", 0.9994, 0.3335, 0.0568], ["N", 0.0, 0.5, 0.0711], ["N", 0.1667, 0.8333, 0.0711], ["N", 0.0, 0.0, 0.0711], ["N", 0.1667, 0.3333, 0.0711], ["N", 0.3333, 0.6667, 0.0711], ["N", 0.3333, 0.1667, 0.0711], ["N", 0.5, 0.5, 0.0711], ["N", 0.6667, 0.8333, 0.0711], ["N", 0.5, 0.0, 0.0711], ["N", 0.6667, 0.3333, 0.0711], ["N", 0.8333, 0.6667, 0.0711], ["N", 0.8333, 0.1667, 0.0711], ["Ga", 0.0, 0.5, 0.1141], ["Ga", 0.1667, 0.8333, 0.1141], ["Ga", 0.0, 0.0, 0.1141], ["Ga", 0.1667, 0.3333, 0.1141], ["Ga", 0.3333, 0.6667, 0.1141], ["Ga", 0.3333, 0.1667, 0.1141], ["Ga", 0.5, 0.5, 0.1141], ["Ga", 0.6667, 0.8333, 0.1141], ["Ga", 0.5, 0.0, 0.1141], ["Ga", 0.6667, 0.3333, 0.1141], ["Ga", 0.8333, 0.6667, 0.1141], ["Ga", 0.8333, 0.1667, 0.1141], ["N", 0.1667, 0.6667, 0.1281], ["N", 0.3333, 1.0, 0.1281], ["N", 0.1667, 0.1667, 0.1281], ["N", 0.3333, 0.5, 0.1281], ["N", 0.5, 0.8333, 0.1281], ["N", 0.5, 0.3333, 0.1281], ["N", 0.6667, 0.6667, 0.1281], ["N", 0.8333, 1.0, 0.1281], ["N", 0.6667, 0.1667, 0.1281], ["N", 0.8333, 0.5, 0.1281], ["N", 0.0, 0.8333, 0.1281], ["N", 1.0, 0.3333, 0.1281], ["Ga", 0.1667, 0.6667, 0.1711], ["Ga", 0.3333, 1.0, 0.1711], ["Ga", 0.1667, 0.1667, 0.1711], ["Ga", 0.3333, 0.5, 0.1711], ["Ga", 0.5, 0.8333, 0.1711], ["Ga", 0.5, 0.3333, 0.1711], ["Ga", 0.6667, 0.6667, 0.1711], ["Ga", 0.8333, 1.0, 0.1711], ["Ga", 0.6667, 0.1667, 0.1711], ["Ga", 0.8333, 0.5, 0.1711], ["Ga", 0.0, 0.8333, 0.1711], ["Ga", 1.0, 0.3333, 0.1711], ["N", 0.0, 0.5, 0.1851], ["N", 0.1667, 0.8333, 0.1851], ["N", 0.0, 0.0, 0.1851], ["N", 0.1667, 0.3333, 0.1851], ["N", 0.3333, 0.6667, 0.1851], ["N", 0.3333, 0.1667, 0.1851], ["N", 0.5, 0.5, 0.1851], ["N", 0.6667, 0.8333, 0.1851], ["N", 0.5, 0.0, 0.1851], ["N", 0.6667, 0.3333, 0.1851], ["N", 0.8333, 0.6667, 0.1851], ["N", 0.8333, 0.1667, 0.1851], ["Ga", 0.0, 0.5, 0.2281], ["Ga", 0.1667, 0.8333, 0.2281], ["Ga", 0.0, 0.0, 0.2281], ["Ga", 0.1667, 0.3333, 0.2281], ["Ga", 0.3333, 0.6667, 0.2281], ["Ga", 0.3333, 0.1667, 0.2281], ["Ga", 0.5, 0.5, 0.2281], ["Ga", 0.6667, 0.8333, 0.2281], ["Ga", 0.5, 0.0, 0.2281], ["Ga", 0.6667, 0.3333, 0.2281], ["Ga", 0.8333, 0.6667, 0.2281], ["Ga", 0.8333, 0.1667, 0.2281], ["N", 0.1667, 0.6667, 0.2422], ["N", 0.3333, 1.0, 0.2422], ["N", 0.1667, 0.1667, 0.2422], ["N", 0.3333, 0.5, 0.2422], ["N", 0.5, 0.8333, 0.2422], ["N", 0.5, 0.3333, 0.2422], ["N", 0.6667, 0.6667, 0.2422], ["N", 0.8333, 1.0, 0.2422], ["N", 0.6667, 0.1667, 0.2422], ["N", 0.8333, 0.5, 0.2422], ["N", 0.0, 0.8333, 0.2422], ["N", 1.0, 0.3333, 0.2422], ["H", 0.3333, 1.0, 0.2646], ["H", 0.1667, 0.1667, 0.2646], ["H", 0.3333, 0.5, 0.2646], ["H", 0.5, 0.8333, 0.2646], ["H", 0.6667, 0.6667, 0.2646], ["H", 0.6667, 0.1667, 0.2646], ["H", 0.8333, 0.5, 0.2646], ["H", 0.0, 0.8333, 0.2646], ["H", 1.0, 0.3333, 0.2646], ["O", 0.3338, 0.6355, 0.9591], ["Hf", 0.1562, 0.995, 0.9356], ["O", 0.4018, 0.2984, 0.7397], ["Hf", 0.3289, 0.4611, 0.9381], ["O", 0.2311, 0.02, 0.7096], ["O", 0.4934, 0.4997, 0.9606], ["O", 0.5601, 0.1475, 0.8388], ["Hf", 0.6014, 0.5473, 0.8011], ["O", 0.7474, 0.1982, 0.7255], ["O", 0.3936, 0.066, 0.7806], ["La", 0.962, 0.6303, 0.7673], ["O", 0.231, 0.5422, 0.8307], ["O", 0.5075, 0.4797, 0.655], ["O", 0.6886, 0.8268, 0.9591], ["O", 0.9957, 0.9935, 0.9602], ["O", 0.521, 0.0199, 0.6553], ["O", 0.7011, 0.6999, 0.8982], ["Hf", 0.6679, 0.7938, 0.8522], ["O", 0.3474, 0.1802, 0.6552], ["Hf", 0.0369, 0.2032, 0.6809], ["Hf", 0.1744, 0.5523, 0.6814], ["Hf", 0.4438, 0.0063, 0.8695], ["O", 0.8126, 0.6657, 0.6595], ["O", 0.3124, 0.5928, 0.718], ["O", 0.1559, 0.3759, 0.6548], ["La", 0.3949, 0.7361, 0.7992], ["O", 0.9285, 0.1057, 0.7743], ["La", 0.7883, 0.3369, 0.823], ["Hf", 0.3363, 0.7799, 0.7318], ["O", 0.9389, 0.2484, 0.902], ["Hf", 0.8238, 0.7944, 0.9331], ["Hf", 0.9836, 0.1643, 0.9363], ["O", 0.1546, 0.3443, 0.7578], ["O", 0.9272, 0.0975, 0.7163], ["O", 0.6868, 0.609, 0.8419], ["La", 0.1788, 0.6847, 0.9317], ["Hf", 0.4074, 0.1796, 0.8152], ["O", 0.8734, 0.5697, 0.7189], ["O", 0.1454, 0.1542, 0.9142], ["O", 0.8284, 0.1636, 0.9592], ["O", 0.3282, 0.0664, 0.9065], ["O", 0.0034, 0.5257, 0.6568], ["La", 0.5462, 0.1968, 0.746], ["O", 0.1023, 0.6389, 0.8814], ["O", 0.4288, 0.5284, 0.781], ["O", 0.9925, 0.4932, 0.9567], ["La", 0.0137, 0.8075, 0.6962], ["O", 0.8472, 0.1781, 0.6595], ["O", 0.5853, 0.3548, 0.7973], ["O", 0.245, 0.1951, 0.7998], ["La", 0.6073, 0.9238, 0.9235], ["O", 0.255, 0.5303, 0.9059], ["Hf", 0.3602, 0.0226, 0.678], ["O", 0.4949, 0.0001, 0.9602], ["O", 0.9002, 0.2185, 0.8378], ["O", 0.5157, 0.8233, 0.7536], ["O", 0.4532, 0.9714, 0.7124], ["La", 0.9405, 0.7013, 0.8618], ["O", 0.2268, 0.2881, 0.7033], ["O", 0.4383, 0.3417, 0.8504], ["Hf", 0.2895, 0.6462, 0.8688], ["O", 0.7402, 0.4705, 0.8855], ["La", 0.8136, 0.391, 0.6894], ["O", 0.3802, 0.8342, 0.8439], ["O", 0.5933, 0.1338, 0.905], ["O", 0.9166, 0.578, 0.8202], ["O", 0.6502, 0.3136, 0.958], ["La", 0.1608, 0.1001, 0.7513], ["La", 0.8267, 0.3693, 0.9211], ["O", 0.1934, 0.8767, 0.6561], ["O", 0.3298, 0.6714, 0.6558], ["O", 0.8934, 0.3672, 0.7756], ["O", 0.9928, 0.8612, 0.7481], ["Hf", 0.9381, 0.2535, 0.7461], ["O", 0.6751, 0.9659, 0.8694], ["O", 0.2978, 0.0551, 0.8521], ["O", 0.1797, 0.8589, 0.9614], ["O", 0.75, 0.6466, 0.7745], ["O", 0.0121, 0.0354, 0.6587], ["O", 0.1572, 0.3204, 0.9604], ["O", 0.5448, 0.2523, 0.6948], ["Hf", 0.6477, 0.6666, 0.679], ["O", 0.8784, 0.9079, 0.8535], ["O", 0.2222, 0.7319, 0.7674], ["O", 0.4791, 0.6368, 0.8671], ["Hf", 0.5755, 0.5009, 0.8793], ["O", 0.853, 0.9877, 0.913], ["La", 0.6743, 0.9926, 0.6915], ["Hf", 0.2786, 0.2018, 0.8782], ["Hf", 0.4175, 0.3305, 0.6884], ["O", 0.5156, 0.5236, 0.7092], ["O", 0.7338, 0.8109, 0.7096], ["Hf", 0.9028, 0.0948, 0.8693], ["O", 0.638, 0.8121, 0.6553], ["O", 0.1162, 0.1915, 0.8579], ["O", 0.8345, 0.6631, 0.9597], ["O", 0.1691, 0.7129, 0.7036], ["O", 0.3245, 0.1499, 0.9615], ["O", 0.0107, 0.8335, 0.9122], ["O", 0.4093, 0.3755, 0.906], ["Hf", 0.3492, 0.4535, 0.741], ["Hf", 0.4866, 0.151, 0.9397], ["O", 0.3895, 0.8349, 0.8999], ["La", 0.7732, 0.8661, 0.7599], ["La", 0.1233, 0.3082, 0.8124], ["O", 0.6265, 0.7709, 0.8094], ["O", 0.017, 0.3732, 0.7057]]}, "structure_after_r2scan": {"lattice_angstrom": [[9.567, 5.524, 0.0], [-9.567, 5.524, 0.0], [0.0, 0.0, 45.542]], "sites_fractional": [["Ga", 0.0044, 0.5053, 0.6167], ["Ga", 0.1708, 0.8381, 0.6169], ["Ga", 0.0023, 0.0051, 0.6188], ["Ga", 0.1686, 0.3428, 0.6155], ["Ga", 0.3365, 0.6712, 0.6164], ["Ga", 0.3315, 0.1676, 0.6152], ["Ga", 0.499, 0.4989, 0.615], ["Ga", 0.6637, 0.8337, 0.6155], ["Ga", 0.5027, 0.0016, 0.6156], ["Ga", 0.6657, 0.3341, 0.6076], ["Ga", 0.8323, 0.6703, 0.6183], ["Ga", 0.8381, 0.1704, 0.6185], ["N", 0.1681, 0.6712, 0.6019], ["N", 0.3367, 0.0041, 0.6014], ["N", 0.1667, 0.172, 0.6024], ["N", 0.3368, 0.5044, 0.6013], ["N", 0.5006, 0.8363, 0.6011], ["N", 0.4987, 0.333, 0.6004], ["N", 0.6671, 0.6671, 0.602], ["N", 0.8337, 0.0021, 0.6032], ["N", 0.672, 0.1696, 0.6019], ["N", 0.8341, 0.5044, 0.6029], ["N", 0.9999, 0.8361, 0.6038], ["N", 0.9982, 0.3368, 0.6018], ["Ga", 0.1674, 0.6678, 0.5595], ["Ga", 0.3335, 0.0, 0.5591], ["Ga", 0.1658, 0.1672, 0.5596], ["Ga", 0.3334, 0.5008, 0.559], ["Ga", 0.4997, 0.833, 0.5589], ["Ga", 0.4977, 0.3331, 0.5577], ["Ga", 0.6672, 0.6671, 0.5594], ["Ga", 0.8339, 0.0004, 0.5601], ["Ga", 0.6678, 0.1647, 0.5585], ["Ga", 0.8362, 0.5033, 0.5588], ["Ga", 0.0002, 0.8344, 0.5603], ["Ga", 0.9994, 0.3334, 0.5594], ["N", 0.0, 0.5, 0.545], ["N", 0.1667, 0.8333, 0.545], ["N", 0.0, 0.0, 0.545], ["N", 0.1667, 0.3333, 0.545], ["N", 0.3333, 0.6667, 0.545], ["N", 0.3333, 0.1667, 0.545], ["N", 0.5, 0.5, 0.545], ["N", 0.6667, 0.8333, 0.545], ["N", 0.5, 0.0, 0.545], ["N", 0.6667, 0.3333, 0.545], ["N", 0.8333, 0.6667, 0.545], ["N", 0.8333, 0.1667, 0.545], ["Ga", 0.0, 0.5, 0.502], ["Ga", 0.1667, 0.8333, 0.502], ["Ga", 0.0, 0.0, 0.502], ["Ga", 0.1667, 0.3333, 0.502], ["Ga", 0.3333, 0.6667, 0.502], ["Ga", 0.3333, 0.1667, 0.502], ["Ga", 0.5, 0.5, 0.502], ["Ga", 0.6667, 0.8333, 0.502], ["Ga", 0.5, 0.0, 0.502], ["Ga", 0.6667, 0.3333, 0.502], ["Ga", 0.8333, 0.6667, 0.502], ["Ga", 0.8333, 0.1667, 0.502], ["N", 0.1667, 0.6667, 0.488], ["N", 0.3333, 1.0, 0.488], ["N", 0.1667, 0.1667, 0.488], ["N", 0.3333, 0.5, 0.488], ["N", 0.5, 0.8333, 0.488], ["N", 0.5, 0.3333, 0.488], ["N", 0.6667, 0.6667, 0.488], ["N", 0.8333, 1.0, 0.488], ["N", 0.6667, 0.1667, 0.488], ["N", 0.8333, 0.5, 0.488], ["N", 0.0, 0.8333, 0.488], ["N", 1.0, 0.3333, 0.488], ["Ga", 0.1667, 0.6667, 0.445], ["Ga", 0.3333, 1.0, 0.445], ["Ga", 0.1667, 0.1667, 0.445], ["Ga", 0.3333, 0.5, 0.445], ["Ga", 0.5, 0.8333, 0.445], ["Ga", 0.5, 0.3333, 0.445], ["Ga", 0.6667, 0.6667, 0.445], ["Ga", 0.8333, 1.0, 0.445], ["Ga", 0.6667, 0.1667, 0.445], ["Ga", 0.8333, 0.5, 0.445], ["Ga", 0.0, 0.8333, 0.445], ["Ga", 1.0, 0.3333, 0.445], ["N", 0.0, 0.5, 0.4309], ["N", 0.1667, 0.8333, 0.4309], ["N", 0.0, 0.0, 0.4309], ["N", 0.1667, 0.3333, 0.4309], ["N", 0.3333, 0.6667, 0.4309], ["N", 0.3333, 0.1667, 0.4309], ["N", 0.5, 0.5, 0.4309], ["N", 0.6667, 0.8333, 0.4309], ["N", 0.5, 0.0, 0.4309], ["N", 0.6667, 0.3333, 0.4309], ["N", 0.8333, 0.6667, 0.4309], ["N", 0.8333, 0.1667, 0.4309], ["Ga", 0.0, 0.5, 0.388], ["Ga", 0.1667, 0.8333, 0.388], ["Ga", 0.0, 0.0, 0.388], ["Ga", 0.1667, 0.3333, 0.388], ["Ga", 0.3333, 0.6667, 0.388], ["Ga", 0.3333, 0.1667, 0.388], ["Ga", 0.5, 0.5, 0.388], ["Ga", 0.6667, 0.8333, 0.388], ["Ga", 0.5, 0.0, 0.388], ["Ga", 0.6667, 0.3333, 0.388], ["Ga", 0.8333, 0.6667, 0.388], ["Ga", 0.8333, 0.1667, 0.388], ["N", 0.1667, 0.6667, 0.3739], ["N", 0.3333, 1.0, 0.3739], ["N", 0.1667, 0.1667, 0.3739], ["N", 0.3333, 0.5, 0.3739], ["N", 0.5, 0.8333, 0.3739], ["N", 0.5, 0.3333, 0.3739], ["N", 0.6667, 0.6667, 0.3739], ["N", 0.8333, 1.0, 0.3739], ["N", 0.6667, 0.1667, 0.3739], ["N", 0.8333, 0.5, 0.3739], ["N", 0.0, 0.8333, 0.3739], ["N", 1.0, 0.3333, 0.3739], ["H", 0.3333, 1.0, 0.3515], ["H", 0.1667, 0.1667, 0.3515], ["H", 0.3333, 0.5, 0.3515], ["H", 0.5, 0.8333, 0.3515], ["H", 0.6667, 0.6667, 0.3515], ["H", 0.6667, 0.1667, 0.3515], ["H", 0.8333, 0.5, 0.3515], ["H", 0.0, 0.8333, 0.3515], ["H", 1.0, 0.3333, 0.3515], ["Ga", 0.9981, 0.4966, 0.9972], ["Ga", 0.168, 0.8343, 0.0015], ["Ga", 0.9974, 0.9951, 0.0019], ["Ga", 0.1645, 0.3306, 0.002], ["Ga", 0.3351, 0.6601, 0.9993], ["Ga", 0.3324, 0.1651, 0.0022], ["Ga", 0.5021, 0.4991, 0.0], ["Ga", 0.6689, 0.8279, 0.9988], ["Ga", 0.4985, 0.9962, 0.0013], ["Ga", 0.6661, 0.3321, 0.9994], ["Ga", 0.8327, 0.6622, 0.9993], ["Ga", 0.8295, 0.164, 0.9998], ["N", 0.1671, 0.6637, 0.0126], ["N", 0.3347, 0.999, 0.0155], ["N", 0.1643, 0.1633, 0.0148], ["N", 0.3325, 0.4953, 0.0149], ["N", 0.5014, 0.8295, 0.013], ["N", 0.5009, 0.3317, 0.0143], ["N", 0.668, 0.6643, 0.0144], ["N", 0.8317, 0.9981, 0.014], ["N", 0.6651, 0.165, 0.0141], ["N", 0.8332, 0.496, 0.0133], ["N", 0.9989, 0.8299, 0.0146], ["N", 0.9973, 0.3315, 0.0137], ["Ga", 0.1664, 0.6655, 0.0561], ["Ga", 0.3337, 0.9998, 0.0577], ["Ga", 0.1663, 0.1663, 0.0575], ["Ga", 0.3337, 0.4997, 0.0572], ["Ga", 0.5004, 0.8325, 0.0564], ["Ga", 0.5009, 0.3339, 0.057], ["Ga", 0.6671, 0.6666, 0.0568], ["Ga", 0.8326, 0.9997, 0.0568], ["Ga", 0.6667, 0.167, 0.0568], ["Ga", 0.8336, 0.4996, 0.0563], ["Ga", 0.9994, 0.8324, 0.0572], ["Ga", 0.9993, 0.3337, 0.0566], ["N", 0.0, 0.5, 0.0711], ["N", 0.1667, 0.8333, 0.0711], ["N", 0.0, 0.0, 0.0711], ["N", 0.1667, 0.3333, 0.0711], ["N", 0.3333, 0.6667, 0.0711], ["N", 0.3333, 0.1667, 0.0711], ["N", 0.5, 0.5, 0.0711], ["N", 0.6667, 0.8333, 0.0711], ["N", 0.5, 0.0, 0.0711], ["N", 0.6667, 0.3333, 0.0711], ["N", 0.8333, 0.6667, 0.0711], ["N", 0.8333, 0.1667, 0.0711], ["Ga", 0.0, 0.5, 0.1141], ["Ga", 0.1667, 0.8333, 0.1141], ["Ga", 0.0, 0.0, 0.1141], ["Ga", 0.1667, 0.3333, 0.1141], ["Ga", 0.3333, 0.6667, 0.1141], ["Ga", 0.3333, 0.1667, 0.1141], ["Ga", 0.5, 0.5, 0.1141], ["Ga", 0.6667, 0.8333, 0.1141], ["Ga", 0.5, 0.0, 0.1141], ["Ga", 0.6667, 0.3333, 0.1141], ["Ga", 0.8333, 0.6667, 0.1141], ["Ga", 0.8333, 0.1667, 0.1141], ["N", 0.1667, 0.6667, 0.1281], ["N", 0.3333, 1.0, 0.1281], ["N", 0.1667, 0.1667, 0.1281], ["N", 0.3333, 0.5, 0.1281], ["N", 0.5, 0.8333, 0.1281], ["N", 0.5, 0.3333, 0.1281], ["N", 0.6667, 0.6667, 0.1281], ["N", 0.8333, 1.0, 0.1281], ["N", 0.6667, 0.1667, 0.1281], ["N", 0.8333, 0.5, 0.1281], ["N", 0.0, 0.8333, 0.1281], ["N", 1.0, 0.3333, 0.1281], ["Ga", 0.1667, 0.6667, 0.1711], ["Ga", 0.3333, 1.0, 0.1711], ["Ga", 0.1667, 0.1667, 0.1711], ["Ga", 0.3333, 0.5, 0.1711], ["Ga", 0.5, 0.8333, 0.1711], ["Ga", 0.5, 0.3333, 0.1711], ["Ga", 0.6667, 0.6667, 0.1711], ["Ga", 0.8333, 1.0, 0.1711], ["Ga", 0.6667, 0.1667, 0.1711], ["Ga", 0.8333, 0.5, 0.1711], ["Ga", 0.0, 0.8333, 0.1711], ["Ga", 1.0, 0.3333, 0.1711], ["N", 0.0, 0.5, 0.1851], ["N", 0.1667, 0.8333, 0.1851], ["N", 0.0, 0.0, 0.1851], ["N", 0.1667, 0.3333, 0.1851], ["N", 0.3333, 0.6667, 0.1851], ["N", 0.3333, 0.1667, 0.1851], ["N", 0.5, 0.5, 0.1851], ["N", 0.6667, 0.8333, 0.1851], ["N", 0.5, 0.0, 0.1851], ["N", 0.6667, 0.3333, 0.1851], ["N", 0.8333, 0.6667, 0.1851], ["N", 0.8333, 0.1667, 0.1851], ["Ga", 0.0, 0.5, 0.2281], ["Ga", 0.1667, 0.8333, 0.2281], ["Ga", 0.0, 0.0, 0.2281], ["Ga", 0.1667, 0.3333, 0.2281], ["Ga", 0.3333, 0.6667, 0.2281], ["Ga", 0.3333, 0.1667, 0.2281], ["Ga", 0.5, 0.5, 0.2281], ["Ga", 0.6667, 0.8333, 0.2281], ["Ga", 0.5, 0.0, 0.2281], ["Ga", 0.6667, 0.3333, 0.2281], ["Ga", 0.8333, 0.6667, 0.2281], ["Ga", 0.8333, 0.1667, 0.2281], ["N", 0.1667, 0.6667, 0.2422], ["N", 0.3333, 1.0, 0.2422], ["N", 0.1667, 0.1667, 0.2422], ["N", 0.3333, 0.5, 0.2422], ["N", 0.5, 0.8333, 0.2422], ["N", 0.5, 0.3333, 0.2422], ["N", 0.6667, 0.6667, 0.2422], ["N", 0.8333, 1.0, 0.2422], ["N", 0.6667, 0.1667, 0.2422], ["N", 0.8333, 0.5, 0.2422], ["N", 0.0, 0.8333, 0.2422], ["N", 1.0, 0.3333, 0.2422], ["H", 0.3333, 1.0, 0.2646], ["H", 0.1667, 0.1667, 0.2646], ["H", 0.3333, 0.5, 0.2646], ["H", 0.5, 0.8333, 0.2646], ["H", 0.6667, 0.6667, 0.2646], ["H", 0.6667, 0.1667, 0.2646], ["H", 0.8333, 0.5, 0.2646], ["H", 0.0, 0.8333, 0.2646], ["H", 1.0, 0.3333, 0.2646], ["O", 0.3336, 0.6338, 0.9592], ["Hf", 0.1584, 0.9959, 0.9355], ["O", 0.4041, 0.2984, 0.739], ["Hf", 0.328, 0.4591, 0.9379], ["O", 0.236, 0.0186, 0.71], ["O", 0.4915, 0.4962, 0.9606], ["O", 0.5595, 0.1451, 0.8381], ["Hf", 0.6033, 0.5465, 0.8007], ["O", 0.7482, 0.1963, 0.7261], ["O", 0.3812, 0.0644, 0.7799], ["La", 0.9673, 0.6294, 0.7678], ["O", 0.2383, 0.5445, 0.8308], ["O", 0.5087, 0.4774, 0.6548], ["O", 0.6893, 0.8264, 0.9586], ["O", 0.9977, 0.9944, 0.9602], ["O", 0.5226, 0.0182, 0.6552], ["O", 0.7091, 0.6993, 0.8974], ["Hf", 0.6732, 0.7936, 0.8521], ["O", 0.3473, 0.1779, 0.6552], ["Hf", 0.0375, 0.1997, 0.6811], ["Hf", 0.1744, 0.5493, 0.6817], ["Hf", 0.4443, 0.007, 0.8693], ["O", 0.8137, 0.6639, 0.6594], ["O", 0.3124, 0.5893, 0.7179], ["O", 0.1561, 0.3722, 0.6547], ["La", 0.4, 0.7366, 0.7994], ["O", 0.9302, 0.1016, 0.7741], ["La", 0.788, 0.3378, 0.8235], ["Hf", 0.3387, 0.7766, 0.7317], ["O", 0.9387, 0.2469, 0.902], ["Hf", 0.8267, 0.7952, 0.9326], ["Hf", 0.9847, 0.1641, 0.9363], ["O", 0.1556, 0.3411, 0.7575], ["O", 0.9229, 0.0927, 0.7159], ["O", 0.6874, 0.6065, 0.8415], ["La", 0.1819, 0.6862, 0.9313], ["Hf", 0.4065, 0.1797, 0.8151], ["O", 0.8765, 0.5645, 0.7192], ["O", 0.1481, 0.157, 0.9145], ["O", 0.8282, 0.1615, 0.959], ["O", 0.3295, 0.067, 0.9067], ["O", 0.004, 0.523, 0.6568], ["La", 0.5448, 0.193, 0.7459], ["O", 0.1072, 0.6427, 0.8813], ["O", 0.4309, 0.5282, 0.7806], ["O", 0.9938, 0.4943, 0.9565], ["La", 0.0148, 0.8047, 0.6966], ["O", 0.8475, 0.1761, 0.6594], ["O", 0.5841, 0.3519, 0.7967], ["O", 0.2459, 0.1984, 0.8009], ["La", 0.6119, 0.9293, 0.9232], ["O", 0.2573, 0.5301, 0.9057], ["Hf", 0.3628, 0.0212, 0.6782], ["O", 0.4959, 0.0027, 0.9602], ["O", 0.9006, 0.218, 0.8378], ["O", 0.52, 0.8224, 0.7527], ["O", 0.4561, 0.9687, 0.7123], ["La", 0.9398, 0.7013, 0.8622], ["O", 0.2265, 0.2844, 0.703], ["O", 0.4401, 0.3409, 0.8504], ["Hf", 0.2935, 0.6479, 0.8688], ["O", 0.7426, 0.4677, 0.8846], ["La", 0.8141, 0.3859, 0.6898], ["O", 0.3832, 0.8358, 0.8438], ["O", 0.5959, 0.1367, 0.9051], ["O", 0.9196, 0.5804, 0.8199], ["O", 0.6518, 0.3145, 0.9581], ["La", 0.1677, 0.0951, 0.7531], ["La", 0.8274, 0.3693, 0.9206], ["O", 0.1949, 0.8759, 0.6562], ["O", 0.329, 0.6669, 0.6557], ["O", 0.9, 0.3637, 0.7768], ["O", 0.9971, 0.8568, 0.7483], ["Hf", 0.9402, 0.2504, 0.7465], ["O", 0.6799, 0.9658, 0.8692], ["O", 0.2983, 0.0553, 0.8521], ["O", 0.1799, 0.859, 0.9614], ["O", 0.7516, 0.6421, 0.774], ["O", 0.0128, 0.0324, 0.6587], ["O", 0.1569, 0.3202, 0.9606], ["O", 0.5443, 0.248, 0.6944], ["Hf", 0.6489, 0.6643, 0.6789], ["O", 0.8837, 0.9073, 0.8534], ["O", 0.2271, 0.7291, 0.7675], ["O", 0.4844, 0.6383, 0.8679], ["Hf", 0.5764, 0.5, 0.8789], ["O", 0.8563, 0.9874, 0.9128], ["La", 0.6764, 0.9904, 0.6924], ["Hf", 0.28, 0.2027, 0.8782], ["Hf", 0.4177, 0.3283, 0.6886], ["O", 0.5144, 0.5223, 0.7088], ["O", 0.7387, 0.8071, 0.7092], ["Hf", 0.9063, 0.0956, 0.869], ["O", 0.6377, 0.8092, 0.6554], ["O", 0.1182, 0.1936, 0.858], ["O", 0.8367, 0.665, 0.9596], ["O", 0.1716, 0.7117, 0.7036], ["O", 0.3261, 0.1506, 0.9616], ["O", 0.014, 0.8347, 0.912], ["O", 0.4116, 0.3763, 0.906], ["Hf", 0.3499, 0.4512, 0.741], ["Hf", 0.4883, 0.1533, 0.9396], ["O", 0.3934, 0.8362, 0.8999], ["La", 0.7773, 0.8631, 0.7597], ["La", 0.1226, 0.3112, 0.8122], ["O", 0.6307, 0.7694, 0.8092], ["O", 0.0189, 0.3697, 0.7058]]}, "definitions": "The barrier for holes is the channel's valence edge less the insulator's, and that for electrons is the insulator's conduction edge less the channel's. By our own rule, the glass's valence edge passes over one filled level for every 20 anions, which in oxides usually puts it 0.2 to 0.7 eV under the highest, and with nitrogen can put it further. Its conduction edge passes over up to as many empty levels that are spread over fewer than ten atoms.", "run_times": ["r²SCAN and HSE06 on the channel's crystal (4 atoms): 11 s on 16 vCPUs (Intel Xeon).", "melt, quench and vibrations of the glass with PET-MAD, 6 runs (98 atoms): 1,473 to 1,861 s each on 4 vCPUs (AMD EPYC).", "r²SCAN relaxation of the glass in the DFT code, 6 runs (98 atoms): 194 to 507 s each on 16 vCPUs (AMD EPYC, Intel Xeon).", "levels of the glass in the DFT code, once with HSE06 and twice with dielectric-dependent PBE0, 6 runs (98 atoms): 481 to 1,260 s each on 16 vCPUs (AMD EPYC, Intel Xeon).", "melt and quench of the insulator on the channel with PET-MAD, 10 runs (275 atoms): 713 to 2,012 s each on 16 vCPUs (AMD EPYC, Intel Xeon).", "r²SCAN relaxation of the stack in the DFT code, 10 runs (365 atoms): 446 to 1,000 s each on 16 vCPUs (AMD EPYC, Intel Xeon)."]}